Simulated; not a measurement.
{"formula": "LiNpS2", "space_group": "I4_1/amd", "property": "refractive index and optical absorption", "method": {"name": "r²SCAN by independent particles, moved to HSE06's gap, without excitons, local fields, phonons or spin–orbit coupling", "program": "dft", "known_error": "In our test on PbTe, whose gap spin–orbit coupling nearly closes, this method falsely made it a solar cell of 28% efficiency."}, "notes": ["Spin–orbit coupling, which is left out, splits a partly filled f shell, and may change the gap and this spectrum markedly.", "The onsets share the error of HSE06's gap. We have no test on such magnets, and in our tests on four magnetic dioxides of actinides HSE06 missed the measured gap by 0.3 eV on average.", "The remaining notes are on the crystal's structure and ground state.", "A partly filled 5f shell has several states in r²SCAN, and a calculation can end in one that is up to 0.1 eV per atom above the lowest, with another gap and another ranking of the magnetic orders.", "The ground state's moments on neptunium are the spins alone, without the orbital moments that spin–orbit coupling brings. The real moments on neptunium, and their order, may be quite different, or they may vanish.", "r²SCAN puts the filled 5f levels of neptunium too high and the empty ones too low, so the real gap may be much wider than r²SCAN's.", "With spin–orbit coupling a gap in r²SCAN is usually too narrow, so it needn't be nearer the real one than the gap without.", "r²SCAN can choose the wrong magnetic order, or give one to a crystal that really has none."], "caution": "Some of these results are doubtful; see the notes after them.", "structure": {"origin_choice": 2, "cell": {"a": 5.575, "c": 11.41}, "sites": [["Li", "4a", 0, 0.75, 0.125], ["Np", "4b", 0, 0.25, 0.375], ["S", "8e", 0, 0.25, 0.1292]], "relaxed_in": "r²SCAN", "starting_structure": "a calculated one from the Alexandria database"}, "values": {"refractive_index_at_long_wavelengths": 2.93, "electronic_permittivity": 8.59, "refractive_index_at_589_nm": 2.24, "refractive_index_at_589_nm_by_polarisation": {"across c": 1.98, "along c": 2.68}, "birefringence_at_long_wavelengths": 0.642, "birefringence_at_589_nm": 1.047, "abbe_number": null, "onset_of_direct_absorption_at_1_per_μm_eV": 1.06, "onset_above_band_gap_eV": 0.11, "onset_of_direct_absorption_at_10_per_μm_eV": 1.16, "direct_absorption_at_589_nm_per_μm": 14, "efficiency_of_an_ideal_solar_cell_0.5_μm_thick_by_direct_absorption_percent": 27.9}, "ground_state": {"method": "r²SCAN", "program": "dft", "energy_above_hull_meV_per_atom": 36, "magnetic_order": "ferromagnetic", "kind_of_order_is_decided_in_this_method": false}, "notes_on_the_results": {"notes": ["Spin–orbit coupling takes much of r²SCAN's gap, so this spectrum, which lacks it, may be far from the real one.", "Every transition is moved up by 0.70 eV, which makes the least direct gap 0.98 eV, as in HSE06. The band gap in HSE06 is 0.95 eV, and without phonons nothing is absorbed between the two.", "The transition across r²SCAN's least direct gap, at Γ, is forbidden or nearly so: its Kane energy 2|p|²/m is under 0.01 eV. No transition at that point up to 3.0 eV higher has a mean Kane energy of 1 eV.", "Some polarisation reaches 1 per μm at 1.03 eV, and at 1.22 eV all of them do, a spread of 0.19 eV. By axis, it is first reached at 1.05 eV across c and 1.22 eV along c.", "Up to 8 eV, the mean ε₂, smoothed by 0.1 eV, has peaks of 8.1 at 1.5 eV and 7.0 at 7.1 eV.", "Light of 589 nm lies above the direct gap, so the index there is the real part of a complex one, which we haven't tested and which can change fast with the wavelength. The mean index rises by 0.0596 from 656 to 486 nm, for an Abbe number of 20.8, which doesn't count, since the crystal absorbs at or near those wavelengths.", "Sunlight (AM1.5G) offers 51.0 mA/cm² above the band gap of 0.95 eV, of which a film 500 nm thick on a mirror, with no reflection at its front, absorbs 45.9. With only the radiative loss of a perfect absorber with that gap, a film's efficiency would be 27.9%. That is as uncertain as the absorption near the edge.", "The shift exceeds the gap that it corrects, so the strength of the absorption near the edge is uncertain. Where that absorption is strong, the index is uncertain too, even at long wavelengths. In a magnet one shift for all transitions is crude, and those within an ion's own shell, which colour many such crystals, are missing. Its magnetic order, with its orbitals, has less symmetry than the given structure, and so adds to any difference between polarisations. Domains, or warmth, would average that part out. With Np, spin–orbit coupling could lower the edge by anything from almost nothing to about 1.2 eV, and no value from this spectrum is corrected for that. If p, d or f levels of Np form a band edge, spin–orbit coupling mixes them, which can brighten a weak or forbidden transition, though not one that parity forbids, and can shrink the spread between polarisations. r²SCAN misplaces the f levels of Np, so the transitions from or to them are unreliable.", "The order of its spins splits polarisations that the given structure makes alike, so the spread of the onsets is unsure, and the birefringence may owe something to that order.", "The remaining notes are on the crystal's structure and ground state.", "A distortion to a lower symmetry strains the crystal by up to 0.4%, which is averaged out in the structure that is given."]}, "run_times": {"this_property": ["HSE06 single point with band energies, 3 runs (8 atoms, 45 k-points, spin-polarised): from 2.6 min (bands at 5 k-points) to 5.0 min (bands at 4 k-points) on 16 vCPUs, summing to 11 min.", "PBEsol+U single point, 2 runs (8 atoms, 16 k-points, spin-polarised): 15 to 16 s each on 4 vCPUs (Intel Xeon).", "PBEsol+U search for the lowest filling of the orbitals (8 atoms, 16 k-points, spin-polarised, light settings): 85 s on 4 vCPUs (Intel Xeon).", "r²SCAN single point with independent-particle optics, 2 runs (8 atoms, 200 k-points, spin-polarised): 4.1 min (1 k-point for the optics, 35 empty bands) and 50 min (58 empty bands, k·p interpolation between the k-points) on 4 vCPUs (Intel Xeon).", "Together these used 6.7 vCPU-hours."]}}